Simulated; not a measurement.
{"material": "I4/m Ti₅Se₄(110) on Pm-3m SrMg(110)", "family": "joints between two conductors", "design": {"substrate": "SrMg", "film": "Ti5Se4", "fit": 1}, "method": "One abrupt interface between two stoichiometric slabs in vacuum, at 0 K, with the film strained to the substrate. Indices are on the axes of each space group's standard setting. Each crystal was relaxed beforehand in r²SCAN+rVV10 in VASP. The learned potential PET-MAD ranked its faces and endings, and with D3 chose the arrangement, and but for magnetic metals and some other magnets set the film's thinning and inner displacements and each slab's far face, which DFT holds as they are. r²SCAN+rVV10 in our DFT code (PAW, 480 eV, dipole correction) relaxed up to 6 Å on each side of the interface, and the same atoms of each slab alone, for up to three pairs of endings. The values are those of the pair with the highest work of separation less the cost of its two cuts, which is the potential's less what the bare slabs gain in DFT.", "check_against_measurements": {"summary": "The works were compared with published values for 30 pairs. The 6 pairs of solid elements, whose values rest on estimated surface energies, were 0.27 J/m² off (root mean square), but the 24 of a metal on a carbide, nitride or boride, mostly measured as liquid drops and then raised by 28% (the median by which the solid metals' calculated surface energies exceed their liquids' measured surface tensions), were 1.3 J/m² too high on average, and their differences hardly beat predicting none (1.15 against 1.26 J/m²). The work functions of 41 faces, nearly all of elements, were 0.31 eV off, and 0.11 eV too low on average. Works between other compounds, and the distance, are unchecked. About a fifth of the library was added after this comparison: most of its magnets, ordered alloys and semimetals, every crystal of over 24 atoms, and those with Pr, Nd or a noble gas.", "properties": {"work of separation": {"bar": "missed, with an error in a change of 1.18 J/m², against a bar of 0.45 and 1.44 for predicting no change", "least_change_taken_as_resolved": "1.45 J/m²"}, "contact potential": {"bar": "missed, with an error in a change of 0.41 eV, against a bar of 0.30 and 0.82 for predicting no change", "least_change_taken_as_resolved": "0.45 eV"}}}, "warnings": ["Nothing tests how far the two crystals would react in time, or whether this interface could be grown. Other faces, endings or oxygen contents can give very different values."], "caution": "Some of these results are doubtful; see the notes after them.", "substrate": {"formula": "SrMg", "space_group": "Pm-3m", "lattice_lengths_A": [4.179, 4.179, 4.179], "face": "(110)", "cells_in_the_ending": 1, "outer_planes_before_relaxing": "SrMg, SrMg at 3.0 Å", "on_the_relaxed_bare_face": "each element's outermost atom lies at a depth of 0.0 Å for Sr and 0.6 Å for Mg", "bare_work_function_eV": 2.82}, "film": {"formula": "Ti5Se4", "space_group": "I4/m", "lattice_lengths_A": [9.658, 9.658, 3.485], "face": "(110)", "cells_in_the_ending": 1, "outer_planes_before_relaxing": "TiSe, Se at 0.8 Å, Ti at 1.8 Å, Ti at 2.3 Å", "on_the_relaxed_bare_face": "each element's outermost atom lies at a depth of 0.0 Å for Se and 0.3 Å for Ti", "note": "The lattice lengths are the unstrained crystal's, and the bare levels the strained film's.", "bare_work_function_eV": 3.66}, "fit": "5 cells of Ti₅Se₄(110) on 5 of SrMg(110), with [1-1-1] along [1-11], in 123.5 Å² and 130 atoms; the film is strained by +3.3% and +0.4% in the plane and −1.1% along its normal", "values": {"work_of_separation_J_per_m2": 1.19, "shortest_distance_across_A": 2.85, "contact_potential_eV": 0.84}, "standard_errors": {}, "definitions": {"work_of_separation_J_per_m2": "The energy to part the interface into two relaxed slabs, with the film still strained.", "shortest_distance_across_A": "The shortest distance between an atom of the substrate and one of the film.", "contact_potential_eV": "The film's work function less the substrate's, on the bare faces that join."}, "search": ["the learned potential PET-MAD, with D3's dispersion, relaxed 32 placings, and has a work of separation of 1.29 J/m² for this one", "SrMg ends, before relaxing and in one cell of its face, in SrMg, SrMg at 3.0 Å", "Ti₅Se₄ ends, before relaxing and in one cell of its face, in TiSe, Se at 0.8 Å, Ti at 1.8 Å, Ti at 2.3 Å"], "other_endings": [], "bonding": "shortest distance across 2.85 Å (Se–Mg, the film's atom first); contacts within 1.17 times their covalent radii and 0.7 Å of both atoms' shortest: Se–Mg 3.2 per nm² at 2.85–2.91 Å, Se–Sr 11.3 per nm² at 2.94–3.47 Å, Ti–Mg 7.3 per nm² at 3.08–3.47 Å, Ti–Sr 1.6 per nm² at 3.44–3.46 Å", "structure": {"cell_A": [[4.179, 5.91, 0.0], [-12.537, 11.82, 0.0], [0.0, 0.0, 35.84]], "symbols": "Sr Mg Sr Mg Sr Mg Sr Mg Sr Mg Sr Mg Sr Mg Sr Mg Sr Mg Sr Mg Sr Mg Sr Mg Sr Mg Sr Mg Sr Mg Sr Mg Sr Mg Sr Mg Sr Mg Sr Mg Se Ti Se Ti Ti Ti Se Ti Se Se Ti Se Ti Ti Ti Se Ti Se Se Ti Se Ti Ti Ti Se Ti Se Se Ti Se Ti Ti Ti Se Ti Se Se Ti Se Ti Ti Ti Se Ti Se Se Ti Se Ti Ti Ti Se Ti Se Se Ti Se Ti Ti Ti Se Ti Se Se Ti Se Ti Ti Ti Se Ti Se Se Ti Se Ti Ti Ti Se Ti Se Se Ti Se Ti Ti Ti Se Ti Se", "substrate_atoms": 40, "positions_from_the_learned_potential_A": [[-8.36, 14.77, 6.78], [-6.27, 11.81, 6.98], [-8.36, 11.82, 9.78], [-6.27, 14.78, 9.68], [-8.33, 14.7, 12.58], [-5.92, 11.84, 12.83], [-8.27, 11.92, 15.46], [-6.77, 15.46, 15.53], [-4.18, 8.86, 6.78], [-2.09, 5.9, 6.98], [-4.18, 5.91, 9.78], [-2.09, 8.87, 9.68], [-4.16, 8.7, 12.55], [-1.88, 6.09, 13.0], [-4.85, 5.83, 15.97], [-2.15, 8.37, 15.41], [-8.36, 8.86, 6.78], [-2.09, 11.81, 6.98], [-4.18, 11.82, 9.78], [-6.27, 8.87, 9.68], [-8.3, 9.04, 12.66], [-2.43, 11.85, 12.88], [-4.33, 12.88, 16.07], [-5.53, 9.52, 15.47], [0.0, 2.95, 6.78], [-10.45, 11.81, 6.98], [-8.36, 17.73, 9.78], [-10.45, 14.78, 9.68], [-0.08, 2.93, 12.61], [-10.61, 11.82, 12.83], [2.1, 3.4, 16.08], [0.13, 0.48, 15.26], [0.0, 8.86, 6.78], [2.09, 5.9, 6.98], [0.0, 5.91, 9.78], [-2.09, 2.96, 9.68], [0.04, 9.08, 12.69], [2.1, 5.79, 12.89], [-1.44, 4.53, 16.1], [1.15, 7.2, 15.41], [0.07, 9.08, 29.06], [-2.26, 7.92, 28.73], [-1.23, 5.58, 28.3], [-2.14, 3.36, 27.32], [-0.43, 7.73, 26.8], [-2.9, 6.2, 26.39], [-3.81, 3.97, 25.42], [1.38, 7.54, 24.7], [-0.95, 6.33, 24.61], [-2.45, 2.6, 22.36], [-0.59, 7.31, 22.26], [-2.91, 6.17, 21.56], [-3.86, 3.94, 20.61], [1.23, 7.14, 20.1], [-1.22, 5.64, 19.68], [-2.16, 3.39, 18.76], [-0.25, 8.19, 17.97], [-2.6, 6.95, 17.85], [-3.28, 10.26, 29.06], [-5.6, 9.1, 28.73], [-4.57, 6.76, 28.3], [-1.31, 10.45, 27.32], [-3.78, 8.91, 26.8], [-6.24, 7.39, 26.39], [-2.98, 11.06, 25.42], [-1.96, 8.72, 24.7], [-4.29, 7.52, 24.61], [-1.6, 9.68, 22.36], [-3.92, 8.48, 22.26], [-6.25, 7.35, 21.56], [-2.94, 11.0, 20.62], [-2.1, 8.31, 20.1], [-4.56, 6.76, 19.68], [-1.32, 10.45, 18.7], [-3.66, 9.37, 17.97], [-5.97, 8.05, 17.87], [-6.62, 11.45, 29.06], [-8.94, 10.28, 28.73], [-7.92, 7.95, 28.3], [-4.65, 11.63, 27.32], [-7.12, 10.09, 26.8], [-5.4, 14.48, 26.39], [-6.32, 12.24, 25.42], [-5.3, 9.91, 24.7], [-7.63, 8.7, 24.61], [-4.95, 10.87, 22.34], [-7.29, 9.67, 22.25], [-5.43, 14.45, 21.54], [-6.39, 12.22, 20.57], [-5.4, 9.45, 20.1], [-7.91, 8.02, 19.67], [-4.61, 11.66, 18.79], [-6.81, 10.47, 18.13], [-9.26, 9.45, 17.82], [-9.96, 12.63, 29.06], [-8.11, 17.37, 28.73], [-7.08, 15.04, 28.3], [-7.99, 12.82, 27.32], [-10.46, 11.27, 26.8], [-8.75, 15.66, 26.39], [-9.66, 13.43, 25.42], [-8.65, 11.09, 24.7], [-6.8, 15.79, 24.61], [-8.29, 12.06, 22.35], [-10.61, 10.86, 22.26], [-8.74, 15.63, 21.55], [-9.62, 13.37, 20.56], [-8.81, 10.7, 20.12], [-7.08, 15.06, 19.65], [-7.99, 12.83, 18.57], [-10.42, 11.81, 18.09], [-8.46, 16.45, 17.91], [-0.77, 1.99, 29.06], [1.09, 6.73, 28.73], [2.11, 4.4, 28.3], [1.2, 2.18, 27.32], [2.91, 6.55, 26.8], [0.45, 5.02, 26.39], [-0.47, 2.79, 25.42], [-11.99, 12.27, 24.7], [2.4, 5.15, 24.61], [0.92, 1.43, 22.36], [2.76, 6.13, 22.26], [0.44, 5.0, 21.57], [-0.51, 2.78, 20.63], [-12.16, 11.89, 20.12], [2.12, 4.47, 19.69], [1.18, 2.26, 18.77], [-1.1, 1.14, 18.01], [0.75, 5.78, 17.86]], "relaxed_positions_A": [[-8.36, 14.77, 6.78], [-6.27, 11.81, 6.98], [-8.36, 11.82, 9.78], [-6.27, 14.78, 9.68], [-8.32, 14.69, 12.56], [-5.96, 11.8, 12.85], [-8.32, 11.88, 15.47], [-6.79, 15.5, 15.52], [-4.18, 8.86, 6.78], [-2.09, 5.9, 6.98], [-4.18, 5.91, 9.78], [-2.09, 8.87, 9.68], [-4.19, 8.67, 12.57], [-1.84, 6.1, 13.0], [-4.86, 5.87, 15.93], [-2.12, 8.39, 15.46], [-8.36, 8.86, 6.78], [-2.09, 11.81, 6.98], [-4.18, 11.82, 9.78], [-6.27, 8.87, 9.68], [-8.3, 9.0, 12.64], [-2.46, 11.81, 12.88], [-4.37, 12.88, 16.06], [-5.54, 9.54, 15.51], [0.0, 2.95, 6.78], [-10.45, 11.81, 6.98], [-8.36, 17.73, 9.78], [-10.45, 14.78, 9.68], [-0.06, 2.91, 12.61], [-10.6, 11.79, 12.85], [2.11, 3.41, 16.09], [0.13, 0.51, 15.3], [0.0, 8.86, 6.78], [2.09, 5.9, 6.98], [0.0, 5.91, 9.78], [-2.09, 2.96, 9.68], [0.05, 9.09, 12.68], [2.08, 5.81, 12.92], [-1.45, 4.57, 16.11], [1.18, 7.3, 15.48], [0.09, 9.13, 29.1], [-2.23, 7.97, 28.77], [-1.21, 5.63, 28.34], [-2.12, 3.41, 27.36], [-0.41, 7.78, 26.84], [-2.87, 6.25, 26.43], [-3.79, 4.02, 25.46], [1.41, 7.59, 24.74], [-0.92, 6.38, 24.66], [-2.44, 2.62, 22.38], [-0.58, 7.32, 22.27], [-2.9, 6.19, 21.6], [-3.84, 3.97, 20.62], [1.23, 7.14, 20.14], [-1.24, 5.59, 19.73], [-2.16, 3.37, 18.78], [-0.26, 8.16, 18.06], [-2.62, 6.93, 17.87], [-3.25, 10.31, 29.1], [-5.58, 9.15, 28.77], [-4.55, 6.81, 28.34], [-1.28, 10.5, 27.36], [-3.75, 8.96, 26.84], [-6.22, 7.44, 26.43], [-2.95, 11.11, 25.46], [-1.94, 8.77, 24.74], [-4.27, 7.57, 24.66], [-1.59, 9.7, 22.37], [-3.93, 8.51, 22.26], [-6.24, 7.36, 21.59], [-2.92, 11.03, 20.63], [-2.12, 8.31, 20.11], [-4.58, 6.73, 19.71], [-1.33, 10.44, 18.7], [-3.72, 9.36, 18.06], [-6.01, 7.99, 17.91], [-6.6, 11.5, 29.1], [-8.92, 10.33, 28.77], [-7.89, 8.0, 28.34], [-4.63, 11.68, 27.36], [-7.1, 10.14, 26.84], [-5.38, 14.53, 26.43], [-6.3, 12.29, 25.46], [-5.28, 9.96, 24.74], [-7.61, 8.75, 24.66], [-4.94, 10.91, 22.35], [-7.26, 9.69, 22.26], [-5.42, 14.49, 21.57], [-6.38, 12.28, 20.58], [-5.43, 9.47, 20.14], [-7.93, 8.0, 19.71], [-4.6, 11.68, 18.82], [-6.76, 10.45, 18.19], [-9.25, 9.47, 17.8], [-9.94, 12.68, 29.1], [-8.08, 17.42, 28.77], [-7.06, 15.09, 28.34], [-7.97, 12.87, 27.36], [-10.44, 11.32, 26.84], [-8.72, 15.71, 26.43], [-9.64, 13.48, 25.46], [-8.62, 11.14, 24.74], [-6.78, 15.84, 24.66], [-8.28, 12.07, 22.36], [-10.61, 10.88, 22.26], [-8.72, 15.64, 21.59], [-9.59, 13.41, 20.57], [-8.8, 10.71, 20.12], [-7.08, 15.02, 19.67], [-8.01, 12.79, 18.57], [-10.51, 11.79, 18.15], [-8.49, 16.39, 17.97], [-0.75, 2.04, 29.1], [1.11, 6.78, 28.77], [2.14, 4.45, 28.34], [1.22, 2.23, 27.36], [2.93, 6.6, 26.84], [0.47, 5.07, 26.43], [-0.45, 2.84, 25.46], [-11.97, 12.32, 24.74], [2.42, 5.2, 24.66], [0.94, 1.46, 22.37], [2.78, 6.15, 22.26], [0.45, 5.02, 21.62], [-0.5, 2.82, 20.66], [-12.15, 11.88, 20.16], [2.11, 4.43, 19.75], [1.17, 2.27, 18.8], [-1.07, 1.08, 18.1], [0.74, 5.74, 17.9]], "largest_force_eV_per_A": 0.023}, "notes_on_the_results": {"warnings": ["The joined cell has rearranged, moving an atom of Sr in SrMg by 3.3 Å, and another search could end elsewhere.", "Alone, the slab of SrMg has rearranged, moving an atom of Mg by 3.4 Å. Its bare levels are that slab's, and the work is measured against it."]}, "run_times": ["structure search with the learned potential PET-MAD and D3 (130 atoms): 226 s on 16 vCPUs (AMD EPYC).", "r²SCAN+rVV10 relaxation of a slab in our DFT code, 2 runs (90 to 130 atoms): 139 to 460 s each on 16 vCPUs (Intel Xeon).", "r²SCAN+rVV10 single point of a slab in our DFT code, 2 runs (90 to 130 atoms): 162 to 358 s each on 16 vCPUs (Intel Xeon).", "r²SCAN+rVV10 relaxation of a slab in our DFT code (40 atoms): 111 s on 16 vCPUs (Intel Xeon).", "r²SCAN+rVV10 single point of a slab in our DFT code (40 atoms): 179 s on 16 vCPUs (Intel Xeon)."]}